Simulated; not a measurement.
{"formula": "Ba2CaCoV2F14", "space_group": "C2/c", "property": "electric field gradients and quadrupole couplings", "method": {"name": "r²SCAN+U (U = 2.3 eV on Co and 1 eV on V)", "program": "dft", "known_error": "In our tests on 74 crystals, none a known magnet or with a U, 83 quadrupole couplings lay typically 10% from the measured ones, but small ones can be far off, and in four salts with nearly degenerate d orbitals Fe's Mössbauer splittings were mostly 1.6 to 3 times too large."}, "notes": ["The gradients are for atoms at rest. Vzz is the tensor's principal value of largest size. A coupling is the size of eQVzz/h, for the isotope's tabulated quadrupole moment Q (Stone, IAEA, INDC(NDS)-0833, 2021). A site's number counts its element's sites in the structure's order.", "The gradients are those of the magnetic state, whose order, uneven filling of the orbitals or slight distortion can give a site a gradient or an asymmetry that the structure's symmetry forbids. Where it makes a site's atoms differ, the largest is given. An NQR line leaves out the hyperfine field of that order, which would split it.", "The remaining notes are on the crystal's structure and ground state.", "In our tests on five chlorides and bromides, the gap in r²SCAN with a U was up to 1.5 eV too narrow. We have tested no fluoride, whose gap may be several eV too narrow.", "r²SCAN+U can choose the wrong magnetic order, or give one to a crystal that really has none."], "caution": "Some of these results are doubtful; see the notes after them.", "values": {"sites": {"Ba": {"Vzz_1e21_V_per_m2": 4.72, "asymmetry": 0.61, "isotope": "137Ba", "quadrupole_coupling_size_MHz": 26.9, "highest_NQR_line_MHz": 14.3}, "Ca": {"Vzz_1e21_V_per_m2": -3.22, "asymmetry": 0.84, "isotope": "43Ca", "quadrupole_coupling_size_MHz": 3.18, "highest_NQR_line_MHz": 0.63}, "Co": {"Vzz_1e21_V_per_m2": 8.42, "asymmetry": 0.56, "isotope": "59Co", "quadrupole_coupling_size_MHz": 85.5, "highest_NQR_line_MHz": 17.7}, "V": {"Vzz_1e21_V_per_m2": -9.08, "asymmetry": 0.29, "Vzz_axis": "towards a neighbouring F", "isotope": "51V", "quadrupole_coupling_size_MHz": 11.4, "highest_NQR_line_MHz": 2.42}, "F1": {"Vzz_1e21_V_per_m2": 5.38, "asymmetry": 0.31}, "F2": {"Vzz_1e21_V_per_m2": 5.56, "asymmetry": 0.63}, "F3": {"Vzz_1e21_V_per_m2": 7.39, "asymmetry": 0.78}, "F4": {"Vzz_1e21_V_per_m2": 5.69, "asymmetry": 0.76}, "F5": {"Vzz_1e21_V_per_m2": 4.86, "asymmetry": 0.78}, "F6": {"Vzz_1e21_V_per_m2": 4.87, "asymmetry": 0.22}, "F7": {"Vzz_1e21_V_per_m2": 4.3, "asymmetry": 1.0}}}, "structure": {"cell": {"a": 13.726, "b": 5.357, "c": 14.858, "beta": 91.6}, "sites": [["Ba", "8f", 0.1916, 0.4565, 0.1198], ["Ca", "4e", 0, 0.943, 0.25], ["Co", "4a", 0, 0, 0], ["V", "8f", 0.1187, 0.4983, 0.3764], ["F", "8f", 0.0108, 0.41, 0.6579], ["F", "8f", 0.0567, 0.0874, 0.1206], ["F", "8f", 0.0838, 0.308, 0.4858], ["F", "8f", 0.1238, 0.2046, 0.9529], ["F", "8f", 0.1264, 0.2185, 0.2976], ["F", "8f", 0.1613, 0.2827, 0.7758], ["F", "8f", 0.2498, 0.45, 0.4165]], "relaxed_in": "r²SCAN+U (U = 2.3 eV on Co and 1 eV on V)", "starting_structure": "a calculated one from the Materials Project"}, "ground_state": {"method": "r²SCAN+U", "program": "dft", "energy_above_hull_meV_per_atom": 0, "magnetic_order": "antiferromagnetic"}, "notes_on_the_results": {"notes": ["By Löwdin's projections, V's d orbitals hold 3.11 electrons, and dxy + dx²−y² − (dxz + dyz)/2 − dz² is −0.75, with z along the axis of Vzz. These counts move charge from anions to cations, so they compare only between sites with like neighbours, and to about 0.03 electron. A positive imbalance makes Vzz more positive, but uneven p orbitals, which aren't counted, often outweigh it.", "Where the asymmetry is near 1, Vzz's sign and axis say little.", "The remaining notes are on the crystal's structure and ground state.", "The electrons with a U may settle in several states, and this is the lowest that a search found in this cell."]}, "run_times": {"this_property": ["r²SCAN+U single point with electric field gradients (80 atoms, 48 k-points, spin-polarised): 9.9 min on 16 vCPUs (AMD EPYC).", "r²SCAN+U single point (80 atoms, 48 k-points, spin-polarised): 5.5 min on 32 vCPUs (AMD EPYC).", "Together these used 5.6 vCPU-hours."]}}